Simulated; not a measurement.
{"formula": "VS2", "space_group": "P6_3mc", "property": "relaxed structure and formation energy", "method": {"name": "r²SCAN+rVV10", "program": "dft", "known_error": "On layered crystals in our tests, it missed measured formation enthalpies by 0.08 eV per atom and volumes by 1.9% on average. Its competing phases and elements may have used any of our builds. Put on one zero, their energies agreed within 0.13 meV per atom in nine of ten, but about one magnetic run in fifty ended in another state."}, "notes": ["A learned potential took the relaxation's first steps, and DFT finished it. No distortion of lower symmetry was looked for, except any that an order of spins or orbitals brings, so the crystal may be unstable against one.", "The hull is built from a list of measured and predicted phases of these elements, in the same method. Most of those were relaxed by a learned potential and then loosely by DFT, which in a few left the potential's cell as it was.", "In our tests the cohesive energies of 22 transition metals missed by 0.4 eV per atom on average, and a compound carries its elements' errors in proportion.", "A label such as S1 counts that element's sites, in the structure's order.", "The formation energy is relative to bcc V and orthorhombic S₈.", "r²SCAN+rVV10 can give a metal moments that are too large, or that the real one lacks, and can choose the wrong order."], "caution": "Some of these results are doubtful; see the notes after them.", "structure": {"cell": {"a": 3.253, "c": 11.69}, "sites": [["V", "2b", "1/3", "2/3", 0], ["S", "2a", 0, 0, 0.122], ["S", "2b", "1/3", "2/3", 0.3783]], "relaxed_in": "r²SCAN+rVV10", "before_relaxation": {"source": "a calculated one from the Alexandria database", "space_group": "Cmc2_1", "cell": {"a": 3.187, "b": 5.52, "c": 12.864}, "sites": [["V", "4a", 0, 0.1741, 0], ["S", "4a", 0, 0.1593, 0.3857], ["S", "4a", 0, 0.4926, 0.6143]]}}, "values": {"formation_energy_eV_per_atom": -1.033, "energy_above_hull_meV_per_atom": 30, "cohesive_energy_eV_per_atom": 4.73, "band_gap_eV": 0.0, "states_at_fermi_level_per_eV_per_atom": 0.13, "unenhanced_sommerfeld_coefficient_mJ_per_K2_per_mol_of_atoms": 0.31, "density_g_per_cm3": 3.57, "volume_Å3_per_atom": 17.85, "magnetic_order": "ferromagnetic", "kind_of_order_is_decided_in_this_method": false, "net_moment_μB_per_formula_unit": 1.0, "dimensions_of_bonding": 2, "is_polar": true, "nearest_neighbours_Å": {"V–S": 2.36}, "neighbours": {"V": "6 S at 2.36 Å [VS₆ octahedron]", "S1": "3 V at 2.36 Å", "S2": "3 V at 2.36 Å"}, "shortest_distances_of_other_pairs_Å": {"V–V": 3.25}, "lowest_mixture_of_other_formulas": [{"formula": "V5S8", "space_group": "C2/m", "share_of_atoms": 0.722, "formation_energy_eV_per_atom": -1.218, "structure_is_from": "the Materials Project"}, {"formula": "VS4", "space_group": "C2/c", "share_of_atoms": 0.278, "formation_energy_eV_per_atom": -0.661, "structure_is_from": "the Materials Project"}], "energy_above_that_mixture_meV_per_atom": 30}, "notes_on_the_results": {"notes": ["The states at the Fermi level are averaged over about 0.1 eV. Its bands overlap so little that this average may be what gives it most of them, so they and the Sommerfeld coefficient are only rough.", "The crystal's relaxation began in space group Cmc2_1 with 6 atoms in the primitive cell, and ended within 0.03 Å of the higher symmetry of space group P6_3mc.", "Through its 6 S, V shares edges with 6 V.", "The strongest bonds, judged by their lengths, form layers, and the shortest contact between those is S–S at 3.54 Å.", "Another structure of this formula, one from the Materials Project in space group P6_3/mmc, lies 16 meV per atom below the crystal. That structure has a formation energy of −1.050 eV per atom and 17.7 Å³ per atom, and is listed with 6 atoms in its primitive cell. On its own mesh of k-points, that structure's gap is 0.1 eV in r²SCAN+rVV10 (a full calculation may find another magnetic order, and a gap that differs by about 1 eV).", "The magnetic order is undecided, since the lowest states are too close to rank with confidence.", "The V ions lie on a symmetry axis and, by a rough count from the net moment, may have their d level partly filled, and no run started from a Jahn–Teller distortion that alternates from ion to ion. So r²SCAN+rVV10 could have missed a gap that needs such a distortion, or an order of the orbitals or charges.", "It has no gap, as the valence and conduction bands overlap, by at least 0.06 eV.", "Its bands, in r²SCAN+rVV10, touch or overlap only slightly, and that functional can close a real gap."]}, "run_times": {"relaxation_and_ground_state": ["The learned potential PET-OMat, first guess at the structure, which DFT may not use (6 atoms): 12 s on 4 vCPUs (Intel Xeon).", "r²SCAN+rVV10 single point, 8 runs (6 atoms): from 8 s (363 k-points, light settings) to 16 s (432 k-points, spin-polarised, light settings) on 4 vCPUs (AMD EPYC), summing to 1.8 min.", "r²SCAN+rVV10 single point, 12 runs (spin-polarised, light settings): from 7 s (12 atoms, 192 k-points) to 31 s (24 atoms, 108 k-points) on 16 vCPUs (AMD EPYC), summing to 3.4 min.", "r²SCAN+rVV10 relaxation, 10 runs: from 12 s (6 atoms, 432 k-points, 8 steps) to 3.5 min (24 atoms, 96 k-points, spin-polarised, 12 steps) on 16 vCPUs (AMD EPYC), summing to 8.0 min.", "r²SCAN+rVV10 single point with band energies, 2 runs (6 atoms, 1,024 k-points, spin-polarised): 15 s (bands at 184 k-points) and 23 s (bands at 505 k-points) on 16 vCPUs (AMD EPYC).", "r²SCAN+rVV10 single point with band energies, 2 runs (6 atoms, 1,024 k-points, spin-polarised): 32 s (bands at 4 k-points) and 46 s (bands at 21 k-points) on 4 vCPUs (AMD EPYC).", "Together these used 3.4 vCPU-hours."]}}